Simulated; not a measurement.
{"formula": "CeCo(PO4)2", "space_group": "C2/m", "property": "refractive index and optical absorption", "method": {"name": "r²SCAN+U by independent particles, moved to HSE06's gap, without excitons, local fields, phonons or spin–orbit coupling", "program": "dft", "known_error": "We have no test on magnets, and in our tests on 54 other crystals with direct gaps over 1.2 eV, it missed the refractive index measured below the gap by 3% on average."}, "notes": ["The onsets share the error of HSE06's gap. In our tests on 44 magnetic insulators of 3d metals, HSE06 missed the measured gap, mostly an edge of absorption, by 0.7 eV on average, and was usually too wide.", "The remaining notes are on the crystal's structure and ground state.", "In our tests on oxides, the gap in r²SCAN with a U missed measured ones by 0.5 eV on average, and was about as often too wide as too narrow.", "r²SCAN+U can choose the wrong magnetic order, or give one to a crystal that really has none.", "With a U, an order of the d orbitals can distort a crystal far more than it really does."], "caution": "Some of these results are doubtful; see the notes after them.", "values": {"refractive_index_at_long_wavelengths": 2.07, "electronic_permittivity": 4.3, "refractive_index_at_589_nm": 2.13, "refractive_index_at_589_nm_by_polarisation": {"at 6° from c": 1.74, "at 25° from b": 2.3, "at 26° from a": 2.35}, "birefringence_at_long_wavelengths": 0.045, "birefringence_at_589_nm": 0.614, "abbe_number": null, "onset_of_direct_absorption_at_1_per_μm_eV": 1.62, "onset_above_band_gap_eV": 0.1, "onset_of_direct_absorption_at_10_per_μm_eV": 1.93, "direct_absorption_at_589_nm_per_μm": 13, "efficiency_of_an_ideal_solar_cell_0.5_μm_thick_by_direct_absorption_percent": 27.7}, "structure": {"cell": {"a": 8.819, "b": 5.12, "c": 6.601, "beta": 90.73}, "sites": [["Ce", "2a", 0, 0, 0], ["Co", "2c", 0, 0, 0.5], ["P", "4i", 0.3344, 0, 0.2121], ["O", "4i", 0.17, 0, 0.2841], ["O", "4i", 0.332, 0, 0.9805], ["O", "8j", 0.0819, 0.2535, 0.7162]], "relaxed_in": "r²SCAN+U (U = 1 eV on Ce and 2.3 eV on Co)", "starting_structure": "a calculated one from the Alexandria database"}, "ground_state": {"method": "r²SCAN+U", "program": "dft", "energy_above_hull_meV_per_atom": 52, "magnetic_order": "antiferromagnetic", "kind_of_order_is_decided_in_this_method": false}, "notes_on_the_results": {"notes": ["Every transition is moved up by 0.84 eV, which makes the least direct gap 1.56 eV, as in HSE06. The band gap in HSE06 is 1.52 eV, and without phonons nothing is absorbed between the two.", "The transition across r²SCAN+U's least direct gap is forbidden or nearly so: its Kane energy 2|p|²/m is under 0.01 eV. No transition at that point up to 3.0 eV higher has a mean Kane energy of 1 eV.", "Some polarisation reaches 1 per μm at 1.58 eV, and at 1.69 eV all of them do, a spread of 0.11 eV. The first polarisation lies at 16° from b and the last at 36° from a, 83° apart.", "Up to 9 eV, the mean ε₂, smoothed by 0.1 eV, has 5 peaks, of which the lowest in energy and the most prominent are 2.5 at 2.0 eV, 3.3 at 3.2 eV, 1.3 at 5.7 eV and 1.9 at 7.4 eV.", "Light of 589 nm lies above the direct gap, so the index there is the real part of a complex one, which we haven't tested and which can change fast with the wavelength. The mean index doesn't rise from 656 nm to 486, where it is 2.65 and 2.25, so it has no Abbe number.", "Sunlight (AM1.5G) offers 28.3 mA/cm² above the band gap of 1.52 eV, of which a film 500 nm thick on a mirror, with no reflection at its front, absorbs 24.7. With only the radiative loss of a perfect absorber with that gap, a film's efficiency would be 27.7%. That is as uncertain as the absorption near the edge.", "The shift exceeds the gap that it corrects, so the strength of the absorption near the edge is uncertain. Where that absorption is strong, the index is uncertain too, even at long wavelengths. In a magnet one shift for all transitions is crude, and those within an ion's own shell, which colour many such crystals, are missing. r²SCAN+U misplaces the f levels of Ce, so the transitions from or to them are unreliable.", "The remaining notes are on the crystal's structure and ground state.", "The crystal's relaxation began in space group P-3m1 with 12 atoms in the primitive cell, and didn't keep that symmetry.", "The magnetic order is undecided, since the lowest states are too close to rank with confidence.", "The gap depends on the order: in r²SCAN+U and on the same k-points, another state, with a net moment of 3.0 μB per formula unit, has a gap that is 0.07 eV narrower."]}, "run_times": {"this_property": ["HSE06 single point with band energies (24 atoms, 24 k-points, bands at 5 k-points, spin-polarised): 16 min on 16 vCPUs (Intel Xeon).", "r²SCAN+U single point with independent-particle optics, 2 runs (24 atoms, 144 k-points, spin-polarised): 2.4 min (1 k-point for the optics, 65 empty bands) and 17 min (101 empty bands, k·p interpolation between the k-points) on 16 vCPUs.", "Together these used 9.6 vCPU-hours."]}}